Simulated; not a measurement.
{"series": "the passivants of one O vacancy (at O176, a vacancy of O) in a stack of amorphous SiO₂ on amorphous InGaZnO₄ (model 2), by the passivant", "what_changes": "the passivant", "about": "These values are gathered from the members' own records, and the series may have further members that aren't given here. A pair of members is compared in the methods that have both. The methods disagree on it if two put it in opposite orders, each by more than any stated margin, and it's otherwise too close to tell if one is within that margin. Signs are counted likewise. A percentage is null where the mean size is within the margin. Agreement between methods doesn't show that they're right.", "quantities": [{"quantity": "the binding energy against the free atoms or radicals, in eV, with the Fermi level at mid-gap in amorphous InGaZnO₄", "methods_and_checks": ["Plane-wave PAW DFT, with waves that fade out about a cutoff of 510 eV and end at 561, the one k-point (¼, ¼, ¼) and 0.01 eV of Gaussian smearing. The meta-GGA r²SCAN and the screened hybrid HSE06 each relaxed all the atoms, at a fixed lattice. The learned potential PET-MAD proposed the forms. Each defect is in its lowest held charge, and a group such as OH is whole unless a note says otherwise. A layer's band edges are calculated apart, in the same functional on a k-mesh, and lined up by the potential at its inner atoms. They are the bulk material's, and lack a thin layer's confinement, though a monolayer's are those of the lone sheet. A crystal's have r²SCAN's shift from spin–orbit coupling, which nothing else has, and a glass's lie in the tails of its bands. Against 10 measured activation energies of H₂'s reaction with dangling bonds and of the H's loss, with zero-point terms, HSE06 was 0.35 eV off on average (16% of their size). That missed our marks, but beat predicting no change between like cases. The others' mean misses were: HISS 0.36 eV (17%), r²SCAN 0.39 eV (18%). At the Si and Ge of a channel, its barriers counted from H₂ in the gas were on average 0.33 eV too low (21%), and its energies to free an H atom 0.48 eV too high (18%). Some of the measured barriers count from H₂ dissolved in the oxide, which could move that first error by 0.1 eV (6%) either way. Those are all in Si, SiGe, SiC or SiO₂, and no other material's, passivant's or step's energy was checked. r²SCAN's anharmonic X–H stretches were on average 2.6% from 12 measured ones, some of them on free surfaces. That failed our check, as it did no better between like cases than predicting no change. Against 10 measured levels of dangling bonds at Si and SiC under SiO₂, HSE06 was 0.58 eV off on average (28% of the gap). That failed our check, as it did no better between like cases than predicting no change. On Si its +1/0 levels were on average 0.31 eV too low (28%), and its 0/−1 levels 0.13 eV too high (12%). On SiC those of a C adatom over a second-layer C, which may not be the measured centre, were 2.01 eV too high (62%). Against 46 measured levels of main-group defects in bulk crystals, placed in the middle of such stacks' channels, HSE06 gave a value for 43, and was 0.13 eV off on average (7% of the gap). That missed our marks, but beat predicting no change between like cases. Against 24 measured levels of transition metals placed likewise, HSE06 was 0.18 eV off on average (13% of the gap). That passed our check. Against 9 measured levels in insulators, which are less surely assigned, HSE06 gave a value for 7, and was 0.54 eV off on average (8% of the insulator's calculated gap), mostly too low. That missed our marks, but beat predicting no change between like cases. Against 36 measured valence offsets at insulators, HSE06 was 0.73 eV off on average (36% of their size), mostly too low. That missed our marks, but beat predicting no change between like cases. HSE06's isotropic hyperfine couplings were a median of 22% from 9 measured ones. That missed our marks, but beat predicting no change between like cases. For amorphous SiO₂ on amorphous InGaZnO₄ (model 2), the HSE06 barrier for holes from amorphous InGaZnO₄ into amorphous SiO₂, as a mean over its interfaces, is 0.48 eV (30%) under one laboratory's measurement."], "members": [{"member": "2 F", "note": "At mid-gap HSE06 has the charge +2 when bare, and 0 with the passivant. Bare: In HSE06 these atoms have left their sites in the clean stack, by up to 1.9 Å: in charge +2 and 0, Si142. The energies and levels of such a charge include that rearrangement. Bare: In charge 0 the atoms ended in different forms in HSE06 and r²SCAN, so part of their difference is one of structure.", "HSE06": 7.46, "HISS": 7.68, "r²SCAN": 8.65}, {"member": "2 H", "note": "At mid-gap HSE06 has the charge +2 when bare, and +4 with the passivant. In HSE06's charge +4 the passivant has left the vacancy's neighbours, and bonds only to O206 and O189. That charge's energies and levels are those of the open vacancy with the passivant beside it. Bare: In HSE06 these atoms have left their sites in the clean stack, by up to 1.9 Å: in charge +2 and 0, Si142. The energies and levels of such a charge include that rearrangement. Bare: In charge 0 the atoms ended in different forms in HSE06 and r²SCAN, so part of their difference is one of structure. With the passivant: In HSE06 these atoms have left their sites in the clean stack, by up to 2.3 Å: in charge +4, Si142; in charge +2, Si142, O189 and O228. The energies and levels of such a charge include that rearrangement.", "HSE06": 7.34, "HISS": 7.5, "r²SCAN": 6.67}, {"member": "F", "note": "At mid-gap HSE06 has the charge +2 when bare, and +1 with the passivant. Bare: In HSE06 these atoms have left their sites in the clean stack, by up to 1.9 Å: in charge +2 and 0, Si142. The energies and levels of such a charge include that rearrangement. Bare: In charge 0 the atoms ended in different forms in HSE06 and r²SCAN, so part of their difference is one of structure. With the passivant: In HSE06 these atoms have left their sites in the clean stack, by up to 2.1 Å: in charge +1, Si142. The energies and levels of such a charge include that rearrangement. With the passivant: In charge +1 the atoms ended in different forms in HSE06 and r²SCAN, so part of their difference is one of structure.", "HSE06": 4.94, "HISS": 4.99, "r²SCAN": 5.44}, {"member": "H", "note": "At mid-gap HSE06 has the charge +2 when bare, and +3 with the passivant. In HSE06's charge +3 the passivant has left the vacancy's neighbours, and bonds only to O189. That charge's energies and levels are those of the open vacancy with the passivant beside it. Bare: In HSE06 these atoms have left their sites in the clean stack, by up to 1.9 Å: in charge +2 and 0, Si142. The energies and levels of such a charge include that rearrangement. Bare: In charge 0 the atoms ended in different forms in HSE06 and r²SCAN, so part of their difference is one of structure.", "HSE06": 4.02, "HISS": 4.15, "r²SCAN": 3.63}, {"member": "N", "note": "At mid-gap HSE06 has the charge +2 when bare, and +2 with the passivant. Bare: In HSE06 these atoms have left their sites in the clean stack, by up to 1.9 Å: in charge +2 and 0, Si142. The energies and levels of such a charge include that rearrangement. Bare: In charge 0 the atoms ended in different forms in HSE06 and r²SCAN, so part of their difference is one of structure. With the passivant: In HSE06 these atoms have left their sites in the clean stack, by up to 2.5 Å: in charge +5, Zn42, Si142 and O209; in charge +4, Zn42 and O209; in charge +3 and +2, O209; in charge −1, Zn42. The energies and levels of such a charge include that rearrangement. With the passivant: In charge +4, +3 and −1 the atoms ended in different forms in HSE06 and r²SCAN, so part of their difference is one of structure. ", "HSE06": 3.57, "HISS": 3.51, "r²SCAN": 3.45}], "agreement": {"margin": 0.05, "all methods": {"on_each_member's_sign": {"agree": 5, "disagree": 0}, "on_each_pair's_order": {"agree": 10, "disagree": 0}}, "HISS against HSE06": {"on_each_member's_sign": {"agree": 5, "disagree": 0}, "on_each_pair's_order": {"agree": 10, "disagree": 0}, "mean_difference": 0.1, "mean_absolute_difference_as_percent_of_the_mean_size": 2.3, "mean_absolute_difference_in_changes_between_members_as_percent_of_their_mean_size": 6.0}, "r²SCAN against HSE06": {"on_each_member's_sign": {"agree": 5, "disagree": 0}, "on_each_pair's_order": {"agree": 10, "disagree": 0}, "mean_difference": 0.102, "mean_absolute_difference_as_percent_of_the_mean_size": 10.5, "mean_absolute_difference_in_changes_between_members_as_percent_of_their_mean_size": 41.5}}}, {"quantity": "the energy that passivation takes up, in eV, with atoms exchanged with their elements and the Fermi level at mid-gap in amorphous InGaZnO₄"}]}